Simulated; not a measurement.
{"material": "amorphous SiO₂/largely crystalline HfO₂ with an oxide layer of 75% Tl and 25% La", "family": "dipole layers between amorphous silica and largely crystalline hafnia", "design": {"dopant": "Tl", "codopant": "La", "share": 25}, "added_cations_1e14_per_cm2": {"La": 1.81, "Tl": 5.44}, "method": "Learned potentials made this structure. NEP89 quenched the two films, and PET-MAD relaxed them, and then, with every mass set to 25 u, melted the middle of the stack at 5000 K, held it at 3200 K for 4.5 ps, cooled it to 1400 K in 9 ps and then to 100 K, and relaxed it. r²SCAN at 500 eV (PAW, Γ point, dipole correction) then relaxed it for up to 12 steps, towards 0.12 eV/Å. Atoms tagged 0 stayed where the potentials put them, and those tagged 2 moved as one body. The undoped stacks' and crystalline oxides' values were calculated beforehand in the DFT code, with the same PAW files. A threshold shift is the vacuum step of a blank, which is the same stack with a layer of HfO₂, less this stack's.", "check_against_measurements": "This method missed its check: for six elements, differences between mean shifts were 0.32 V off, where 0.25 was allowed and predicting no change gives 0.44. That supports a large change's direction, and not its size. The other quantities are unchecked. No measured shift was compared for Tl.", "limits": "There is no silicon channel, gate metal or fixed charge, and the layer was put at the interface by hand. The potentials have no explicit long-range electrostatics. PET-MAD's energies favour large dipoles more than r²SCAN's do, so it probably exaggerates differences between layers. The slab's free faces can set its gap. The melt's height is fixed by an assumed volume for each oxide, which the added thickness mostly repeats.", "note": "This is one small glass. Its step scatters from glass to glass by 0.6 to 1.2 V, depending on the layer, so only the mean of many is a prediction. A state's shares are as the DFT code divides it among the atoms, and another division would give other shares.", "zero_of_the_shifts": "The blank only adds HfO₂ to HfO₂, which should shift nothing, yet its vacuum step lies 0.26 ± 0.05 V from that of the stack with no layer, for an unknown cause. So the zero of these shifts is unsure by about that much, and those from the blank were mostly more negative than the measured ones.", "threshold_shift_of_all_cells_V": {"mean": -1.09, "standard_error": 0.087, "cells": 125, "mean_from_the_stack_with_no_layer": -0.82}, "r2SCAN": {"vacuum_step_hafnia_less_silica_eV": -0.585, "slab_gap_eV": 3.16, "highest_filled_state_shares": {"Si": 0.01, "O": 0.57, "Hf": 0.03, "La": 0.01, "Tl": 0.38}, "lowest_empty_state_shares": {"Si": 0.02, "O": 0.31, "Hf": 0.03, "La": 0.04, "Tl": 0.61}, "threshold_shift_V": -0.894, "largest_force_left_eV_per_angstrom": 0.041, "dopants": {"La": {"effective_coordination_number": 5.21, "oxygen_bond_angstrom": 2.382, "share_of_its_oxygens_on_Si": 0.17, "share_of_its_oxygens_on_Hf": 0.92}, "Tl": {"effective_coordination_number": 2.29, "oxygen_bond_angstrom": 2.485, "share_of_its_oxygens_on_Si": 0.21, "share_of_its_oxygens_on_Hf": 0.79}}, "Si_O_Si_bridges": 45, "oxygens_on_one_Si": 5, "O_O_bonds": 0}, "structure_from_the_learned_potentials": {"cell_angstrom": [10.5, 10.5, 29.0], "elements": "Si O Si O O O O O O Si O O Si O O O Si O O O Si O O O Si O O O O O Si O Si Si Si Si Si Si O O O O O Si Si O O O Si O O Si O Si Si O O Si O Si O O O O Si O O O O O Si O O Hf O O O O O O O O Hf Hf O Hf O O Hf O O O O O O O O O Hf Hf Hf Hf Hf Hf Hf O Hf O O O O O Hf Hf Hf Hf O O O Hf O O O Hf O O O Hf O O O O O Hf Hf O O O O Hf O Hf O O La O Tl Tl La Tl Tl O O O Tl Tl O O", "tags": "00101001100001000111111100000101000011100011011011010110011001000110111021122122111211212121211222121211122111121121221122221122221212211212122111111111111111", "positions_angstrom": [[4.132, 8.754, 5.809], [2.688, 8.373, 5.107], [0.757, 9.987, 11.093], [7.721, 10.191, 6.17], [7.927, 8.255, 12.412], [3.812, 10.216, 6.417], [1.936, 1.716, 5.927], [4.351, 1.884, 10.112], [4.05, 0.012, 14.358], [5.612, 3.394, 6.521], [0.353, 2.418, 8.017], [10.269, 0.332, 6.523], [8.254, 7.881, 8.344], [9.434, 2.896, 10.206], [8.756, 3.938, 7.779], [3.432, 5.638, 8.227], [9.342, 2.672, 8.611], [1.984, 2.707, 10.499], [4.227, 9.38, 11.977], [6.69, 2.59, 10.461], [4.512, 7.969, 11.14], [4.927, 4.511, 10.358], [8.201, 2.107, 12.435], [1.238, 6.27, 9.655], [0.407, 1.832, 6.479], [3.043, 1.366, 8.197], [9.001, 9.326, 8.327], [4.945, 4.82, 6.097], [0.233, 7.231, 5.428], [2.008, 0.137, 10.228], [9.237, 6.753, 5.867], [3.408, 7.749, 9.944], [8.638, 3.799, 6.152], [2.546, 6.866, 8.852], [3.883, 5.871, 6.672], [1.753, 7.31, 5.954], [0.176, 7.039, 10.597], [6.616, 2.43, 12.076], [2.954, 1.346, 12.519], [9.83, 2.774, 5.652], [2.514, 5.866, 5.777], [5.71, 3.415, 8.125], [0.378, 2.368, 12.512], [1.992, 2.689, 12.149], [7.04, 8.724, 5.951], [5.936, 3.846, 12.647], [1.103, 9.637, 12.601], [8.46, 1.379, 8.133], [5.36, 3.091, 9.672], [9.927, 0.465, 11.04], [4.424, 7.41, 6.697], [7.376, 7.436, 11.202], [5.634, 8.903, 5.147], [5.568, 5.187, 11.689], [9.607, 1.98, 11.541], [9.16, 6.843, 7.49], [8.917, 5.226, 5.439], [2.783, 1.497, 9.762], [8.401, 7.331, 9.872], [3.354, 1.25, 6.628], [6.888, 8.104, 7.473], [10.23, 6.312, 11.875], [7.098, 3.296, 5.856], [4.581, 2.198, 6.117], [8.854, 0.055, 7.283], [2.506, 3.952, 12.917], [5.681, 1.166, 12.588], [1.863, 7.658, 7.574], [7.019, 5.87, 11.509], [6.009, 8.088, 10.528], [4.24, 0.353, 12.778], [8.114, 7.74, 5.204], [9.222, 1.561, 23.839], [7.021, 1.427, 18.496], [5.656, 2.941, 18.742], [6.414, 1.559, 23.889], [9.223, 5.064, 23.836], [0.337, 3.279, 18.076], [1.484, 3.31, 22.077], [3.979, 8.56, 23.84], [8.569, 10.499, 18.238], [0.175, 1.497, 19.804], [1.16, 8.158, 17.445], [0.018, 10.308, 23.465], [0.987, 10.102, 18.369], [4.032, 3.471, 19.747], [3.974, 1.566, 23.835], [8.166, 3.21, 18.099], [7.851, 1.561, 22.366], [3.04, 1.606, 20.152], [4.015, 6.809, 21.88], [6.164, 0.55, 16.838], [9.229, 8.562, 23.839], [2.861, 3.457, 18.118], [1.224, 1.477, 16.232], [3.971, 5.064, 23.84], [6.412, 5.059, 23.89], [4.008, 3.317, 21.88], [6.784, 4.779, 18.343], [5.268, 6.81, 23.466], [9.148, 6.688, 19.795], [2.602, 5.062, 22.364], [9.472, 3.208, 19.73], [1.426, 5.004, 18.411], [3.87, 6.916, 19.721], [6.734, 3.311, 22.076], [0.02, 6.81, 23.461], [10.467, 8.675, 15.937], [8.187, 8.531, 20.226], [5.903, 0.192, 19.56], [5.181, 5.35, 19.481], [9.26, 3.309, 21.882], [4.474, 10.023, 16.256], [1.627, 1.552, 18.18], [7.85, 5.061, 22.365], [4.027, 10.215, 19.706], [9.262, 10.309, 21.882], [1.164, 5.061, 23.887], [5.636, 8.462, 16.09], [9.834, 10.092, 19.682], [1.163, 1.559, 23.893], [6.42, 8.562, 23.891], [6.737, 10.31, 22.073], [5.263, 3.311, 23.463], [7.929, 6.525, 18.175], [6.024, 4.95, 16.589], [6.738, 6.812, 22.079], [5.27, 10.309, 23.464], [1.487, 10.311, 22.077], [4.013, 10.307, 21.882], [2.818, 8.616, 20.305], [9.263, 6.812, 21.879], [2.726, 5.062, 20.22], [2.606, 8.562, 22.366], [2.6, 1.561, 22.366], [8.087, 1.709, 20.269], [8.005, 4.913, 20.241], [1.49, 6.812, 22.071], [2.651, 6.73, 18.166], [0.014, 3.309, 23.466], [10.476, 8.07, 19.182], [7.855, 8.561, 22.367], [1.17, 8.559, 23.889], [0.018, 5.124, 19.821], [1.305, 10.194, 14.779], [0.469, 6.16, 17.088], [7.944, 9.835, 14.013], [4.383, 6.492, 15.583], [7.013, 8.702, 17.979], [4.659, 3.1, 15.815], [1.631, 6.008, 13.481], [4.909, 8.402, 18.885], [3.523, 0.462, 17.872], [4.573, 6.518, 12.035], [9.817, 3.013, 15.811], [9.248, 6.583, 15.324], [2.686, 8.938, 16.265], [0.363, 8.596, 10.326]]}, "structure_after_r2SCAN": {"cell_angstrom": [10.5, 10.5, 29.0], "elements": "Si O Si O O O O O O Si O O Si O O O Si O O O Si O O O Si O O O O O Si O Si Si Si Si Si Si O O O O O Si Si O O O Si O O Si O Si Si O O Si O Si O O O O Si O O O O O Si O O Hf O O O O O O O O Hf Hf O Hf O O Hf O O O O O O O O O Hf Hf Hf Hf Hf Hf Hf O Hf O O O O O Hf Hf Hf Hf O O O Hf O O O Hf O O O Hf O O O O O Hf Hf O O O O Hf O Hf O O La O Tl Tl La Tl Tl O O O Tl Tl O O", "tags": "00101001100001000111111100000101000011100011011011010110011001000110111021122122111211212121211222121211122111121121221122221122221212211212122111111111111111", "positions_angstrom": [[4.132, 8.754, 5.809], [2.688, 8.373, 5.107], [0.78, 9.989, 11.071], [7.721, 10.191, 6.17], [7.848, 8.239, 12.376], [3.812, 10.216, 6.417], [1.936, 1.716, 5.927], [4.442, 1.799, 10.076], [4.354, -0.088, 14.292], [5.612, 3.394, 6.521], [0.353, 2.418, 8.017], [10.269, 0.332, 6.523], [8.254, 7.881, 8.344], [9.487, 2.913, 10.197], [8.756, 3.938, 7.779], [3.432, 5.638, 8.227], [9.342, 2.672, 8.611], [2.121, 2.7, 10.532], [4.3, 9.36, 11.906], [6.765, 2.608, 10.424], [4.551, 7.944, 11.087], [4.922, 4.451, 10.362], [8.295, 2.125, 12.414], [1.263, 6.259, 9.675], [0.407, 1.832, 6.479], [3.043, 1.366, 8.197], [9.001, 9.326, 8.327], [4.945, 4.82, 6.097], [0.233, 7.231, 5.428], [2.046, 0.13, 10.229], [9.237, 6.753, 5.867], [3.412, 7.752, 9.924], [8.638, 3.799, 6.152], [2.546, 6.866, 8.852], [3.883, 5.871, 6.672], [1.753, 7.31, 5.954], [0.262, 7.058, 10.655], [6.719, 2.43, 12.04], [3.075, 1.271, 12.533], [9.83, 2.774, 5.652], [2.514, 5.866, 5.777], [5.71, 3.415, 8.125], [0.479, 2.328, 12.47], [2.107, 2.625, 12.182], [7.04, 8.724, 5.951], [6.01, 3.828, 12.619], [1.083, 9.633, 12.583], [8.46, 1.379, 8.133], [5.401, 3.054, 9.667], [9.958, 0.471, 10.978], [4.424, 7.41, 6.697], [7.374, 7.407, 11.151], [5.634, 8.903, 5.147], [5.599, 5.151, 11.658], [9.689, 1.983, 11.52], [9.16, 6.843, 7.49], [8.917, 5.226, 5.439], [2.852, 1.469, 9.772], [8.416, 7.323, 9.857], [3.354, 1.25, 6.628], [6.888, 8.104, 7.473], [10.358, 6.392, 11.974], [7.098, 3.296, 5.856], [4.581, 2.198, 6.117], [8.854, 0.055, 7.283], [2.614, 3.861, 12.997], [5.81, 1.142, 12.496], [1.863, 7.658, 7.574], [7.04, 5.834, 11.435], [6.021, 8.031, 10.428], [4.404, 0.316, 12.724], [8.114, 7.74, 5.204], [9.831, 1.312, 23.653], [7.608, 1.182, 18.292], [6.247, 2.7, 18.547], [7.022, 1.309, 23.703], [9.832, 4.814, 23.651], [0.93, 3.039, 17.951], [2.092, 3.061, 21.892], [4.587, 8.31, 23.654], [9.15, 10.253, 18.032], [0.758, 1.244, 19.651], [1.738, 7.887, 17.338], [0.626, 10.059, 23.28], [1.537, 9.862, 18.183], [4.636, 3.231, 19.566], [4.582, 1.317, 23.649], [8.757, 2.968, 17.91], [8.459, 1.311, 22.18], [3.638, 1.362, 19.971], [4.623, 6.56, 21.694], [6.702, 0.293, 16.67], [9.837, 8.312, 23.654], [3.462, 3.213, 17.943], [1.759, 1.281, 16.103], [4.579, 4.814, 23.655], [7.021, 4.81, 23.704], [4.616, 3.068, 21.694], [7.377, 4.536, 18.164], [5.876, 6.561, 23.28], [9.746, 6.452, 19.612], [3.21, 4.812, 22.178], [10.053, 2.965, 19.559], [2.013, 4.75, 18.285], [4.469, 6.673, 19.53], [7.342, 3.061, 21.891], [0.628, 6.561, 23.276], [10.982, 8.386, 15.885], [8.772, 8.284, 20.028], [6.507, -0.064, 19.367], [5.778, 5.103, 19.304], [9.868, 3.06, 21.697], [4.981, 9.768, 16.09], [2.2, 1.301, 18.05], [8.458, 4.811, 22.18], [4.636, 9.972, 19.536], [9.871, 10.059, 21.696], [1.772, 4.812, 23.701], [6.189, 8.246, 15.837], [10.392, 9.857, 19.507], [1.771, 1.31, 23.707], [7.028, 8.312, 23.706], [7.345, 10.06, 21.888], [5.871, 3.061, 23.278], [8.527, 6.291, 17.979], [6.608, 4.752, 16.418], [7.347, 6.562, 21.893], [5.879, 10.059, 23.278], [2.095, 10.061, 21.892], [4.621, 10.058, 21.697], [3.425, 8.365, 20.114], [9.871, 6.562, 21.694], [3.326, 4.816, 20.04], [3.214, 8.312, 22.18], [3.208, 1.312, 22.181], [8.68, 1.446, 20.071], [8.596, 4.672, 20.047], [2.098, 6.563, 21.886], [3.243, 6.459, 17.988], [0.622, 3.06, 23.28], [11.102, 7.835, 19.098], [8.463, 8.311, 22.181], [1.778, 8.31, 23.703], [0.609, 4.878, 19.691], [1.723, 9.962, 14.75], [0.991, 5.899, 17.006], [8.509, 9.664, 13.955], [4.987, 6.256, 15.351], [7.585, 8.472, 17.758], [5.161, 2.879, 15.741], [1.969, 6.027, 13.45], [5.482, 8.161, 18.657], [4.077, 0.205, 17.713], [4.607, 6.493, 11.981], [10.466, 2.92, 15.656], [9.646, 6.325, 15.355], [3.229, 8.657, 16.129], [0.393, 8.602, 10.29]]}, "run_times": ["melt and quench of 2 cells with the learned potential PET-MAD, 64 runs (158 atoms): 2,806 to 4,915 s each on 4 vCPUs (AMD EPYC, Intel Xeon).", "r²SCAN relaxation, 125 runs (158 atoms): 82 to 870 s each on 16 vCPUs (AMD EPYC, Intel Xeon).", "HSE06 single point, 4 runs (158 atoms): 416 to 994 s each on 16 vCPUs (AMD EPYC, Intel Xeon)."]}